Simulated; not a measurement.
{"formula": "Ag2HgGeTeS3", "space_group": "Cm", "property": "point defect", "of": {"defect": "Te vacancy"}, "method": {"name": "r²SCAN+rVV10 supercell at one k-point, searched from several starting structures in PBEsol, corrected for its size, and set against HSE06's band edges", "program": "VASP 6.6.1, with our DFT code for the band edges and the permittivity, and pydefect 0.10.1 for the correction", "known_error": "Seven anion vacancies' levels were 0.6 eV from measured ones on average; formation energies were 0.5 eV off for Schottky and Frenkel pairs, nearly all in halides, and a like calculation of neutral oxygen vacancies was 0.8 eV off."}, "notes": ["Charges from +2 to −2 were calculated, in a supercell of 48 atoms whose images lie 10.8 Å apart. There, at one mean-value k-point, away from Γ, VASP relaxed 14 defect structures with PBEsol, and then, with r²SCAN+rVV10, the best at each charge that the defect held. A relaxation stops, often at its first step in the second functional, once it is predicted to gain under 4 meV more in the first or 8 meV in the second, and that gain is counted. One that runs out of steps may have up to 50 meV left. The size correction (after Kumagai and Oba) uses a static permittivity taken as 10.9 to 16.6 by axis. In our DFT code's perturbation theory with r²SCAN a polar vibration is too near zero in frequency to fix the permittivity, and that vibration is taken as real and very soft. That functional gives this crystal a direct gap of only 0.34 eV, so the permittivity is a rough one, from a coarse k-mesh that avoids the points of high symmetry.", "The remaining notes are on the crystal's structure and ground state.", "r²SCAN+rVV10 puts Cu's and Ag's filled d levels too high, so such a compound's gap is typically 0.6 to 1.1 eV too narrow, and can close."], "caution": "Some of these results are doubtful; see the notes after them.", "values": {"host_band_gap_eV": 0.8, "stable_charges": [0, -2], "transition_levels": [{"charges": "0/-2", "above_valence_band_eV": 0.7, "below_conduction_band_eV": 0.1}], "formation_energy_with_fermi_level_at_valence_band_top_eV": {"+2": 0.99, "0": 0.99, "-2": 2.38}, "formation_energy_with_fermi_level_in_mid_gap_eV": 0.99, "growth_for_these_energies": {"favours_the_defect": "most", "chemical_potentials_from_elements_at_0_K_eV": {"Te": -0.32}, "in_equilibrium_with": ["the phases into which the crystal would decompose, in its place", "elemental Hg", "solid HgTe from the Materials Project"]}, "opposite_growth": {"chemical_potentials_from_elements_at_0_K_eV": {"Te": 0.0}, "in_equilibrium_with": ["the phases into which the crystal would decompose, in its place", "elemental Te"], "adds_to_formation_energy_eV": 0.32}}, "structure": {"cell": {"a": 8.299, "b": 7.956, "c": 7.139, "beta": 124.1}, "sites": [["Ag", "4b", 0, 0.1998, 0], ["Hg", "2a", 0.4423, 0, 0.477], ["Ge", "2a", 0.9406, 0, 0.4612], ["Te", "2a", 0.3139, 0, 0.7557], ["S", "2a", 0.8216, 0, 0.6726], ["S", "4b", 0.3535, 0.2756, 0.2332]], "relaxed_in": "r²SCAN+rVV10", "starting_structure": "a calculated one from the Open Quantum Materials Database"}, "ground_state": {"method": "r²SCAN+rVV10", "program": "our DFT code", "energy_above_hull_meV_per_atom": 41, "magnetic_order": "none"}, "notes_on_the_results": {"notes": ["Aligned by the mean electrostatic potential, HSE06's valence-band top lies 0.37 eV below r²SCAN+rVV10's, and its conduction-band bottom 0.21 eV above r²SCAN+rVV10's, whose gap is 0.23 eV with the supercell's settings. These values leave out spin–orbit coupling, which hardly changes the ground state's gap. Unless it is said below, a deep level stays put while those edges move, so its depth changes by that edge's shift.", "The level (0/−2) takes more than one electron at once (negative U), and there the charge −1 lies 0.30 eV higher. No positive state was found to be stable in the gap (though +2 misses by only 0.01 eV).", "At a charge of 0, one Hg atom nearby moves 1.1 Å towards the site, and then has 1 Ge at 2.66 Å, 2 S at 2.77 to 2.84 Å and 2 Ag at 3.26 to 3.29 Å. At a charge of −2, one Hg atom nearby moves 1.7 Å towards the site, and then has 2 Ag at 2.91 Å, 1 S at 3.21 Å and 1 Ge at 3.25 Å.", "At a charge of +2 it or the atoms near it can rearrange, but the best such structure that was found misses being stable by 0.01 eV where it comes nearest: its nearest Ge (at first 2.59 Å away) moves about 0.55 Å outwards, its nearest Hg (at first 2.73 Å away) moves about 0.9 Å outwards, and its 2 nearest Ag (at first 2.85 Å away) move about 0.1 Å outwards.", "These energies put the crystal 41 meV per atom above its competing phases of other formulas, so it is taken as level with them, which narrows the chemical potentials' range or fixes them.", "At a charge of −1 the defect can capture an electron from the conduction-band bottom, which frees 0.41 eV. Its luminescence isn't settled, since its level (−1/−2) turns on whether one of its orbitals moves with a band edge, which is in doubt, so these numbers are only for information. The atoms then move, by 9.0 amu^½ Å in mass-weighted distance, and give 0.39 eV to phonons, so the emission peaks at 0.02 eV. Of that relaxation, 0.08 eV is the correction for the cell's size, mostly for the ions' polarisation beyond it. The motion and its forces are only those within the cell. By the forces that set off that motion, the phonons' mean energy is 24 meV, and so the Huang–Rhys factor is 16. That makes the band 0.23 eV wide at half its height in the cold, and 0.35 eV at 300 K. The two states' parabolas cross 0.00 eV up, which is the classical barrier to capture without light. Any error in HSE06's gap passes into these energies. This capture is at the level (−1/−2), 0.39 eV above the valence-band top and 0.41 eV below the conduction-band bottom. That isn't among the levels above, since the state at a charge of −1 misses being stable by 0.30 eV where it comes nearest. In that state, with one unpaired electron and 37% of the atoms' spin on one Ge and one Hg, one Hg atom nearby moves 1.8 Å towards the site, and then has 1 Ge at 2.88 Å and 2 Ag at 2.97 Å.", "That near the conduction-band bottom, and at so high a charge, (0/−2) may not lie in the gap at all, given the error of the correction for the cell's size. Not every starting structure settled in the search for a distortion that traps an electron at a charge of +2, so a lower state at a charge of +1 may have been missed.", "These further numbers aren't settled. At a charge of +1 the search for a trapped electron found one that is bound by 0.01 eV, but its level reached the gap's other edge, where this method can't follow it. The distortion that traps the electron costs 0.66 eV, so that its light would peak at 0.13 eV.", "These numbers aren't settled, and are only for information. With the Fermi level at the valence-band top, the formation energy came out at 1.98 eV at a charge of −1.", "The level (0/−2) lies inside r²SCAN's own conduction band, and would leave the gap if it moved with that edge to HSE06's. Only the nearest neighbours are listed, so longer bonds may be left out."]}, "run_times": {"this_property": ["Our DFT code, r²SCAN single point, 2 runs (8 atoms): 12 s (60 k-points) and 14 s (200 k-points) on 4 vCPUs.", "Our DFT code, r²SCAN single point with band energies (8 atoms, 128 k-points, bands at 173 k-points): 14 s on 16 vCPUs (AMD EPYC).", "Our DFT code, r²SCAN single point with band energies (8 atoms, 128 k-points, bands at 31 k-points): 16 s on 4 vCPUs (Intel Xeon 6975P-C).", "Our DFT code, HSE06 single point with band energies, 2 runs (8 atoms, 75 k-points): 67 s (bands at 5 k-points) and 78 s (bands at 4 k-points) on 16 vCPUs (AMD EPYC).", "Our DFT code, HSE06 single point (8 atoms, 75 k-points): 67 s on 16 vCPUs (AMD EPYC).", "Our DFT code, r²SCAN single point with band energies (8 atoms, 100 k-points, bands at 4 k-points): 12 s on 4 vCPUs (Intel Xeon).", "Our DFT code, r²SCAN DFPT permittivity and Born charges with their ground state (8 atoms, 45 k-points): 13 min on 4 vCPUs (Intel Xeon Platinum 8259CL).", "Our DFT code, r²SCAN DFPT Γ-point phonons with their ground state (8 atoms, 45 k-points): 52 min on 4 vCPUs (Intel Xeon).", "pydefect, finite-size charge corrections, 19 runs: 2 to 3 s each on 4 vCPUs, summing to 46 s.", "Its runs, timed or not, include those on the perfect crystal, and any on an element, but not those behind its hull of competing phases."]}}